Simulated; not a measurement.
{"formula": "Cs4Co3F10", "space_group": "P-1", "property": "a calculation that gave no result", "of": {"calculation": "magnetocrystalline anisotropy", "settings": {"functional": "r2SCAN", "self-consistent": false}}, "method": {"name": "magnetocrystalline anisotropy, for the crystal as relaxed in r²SCAN+U (U = 2.3 eV on Co)", "program": "dft"}, "notes": ["The remaining notes are on the crystal's structure and ground state.", "The crystal's structure is within 0.1 Å of space group Cmce.", "In our tests on five chlorides and bromides, the gap in r²SCAN with a U was up to 1.5 eV too narrow. We have tested no fluoride, whose gap may be several eV too narrow.", "r²SCAN+U can choose the wrong magnetic order, or give one to a crystal that really has none.", "With a U, an order of the d orbitals can distort a crystal far more than it really does."], "structure": {"cell": {"a": 6.204, "b": 7.9, "c": 13.872, "alpha": 90.07, "beta": 90.06, "gamma": 113.01}, "sites": [["Cs", "2i", 0.0432, 0.0869, 0.3614], ["Cs", "2i", 0.2417, 0.4882, 0.1096], ["Cs", "2i", 0.2551, 0.5107, 0.6094], ["Cs", "2i", 0.4567, 0.9122, 0.8602], ["Co", "1a", 0, 0, 0], ["Co", "1f", 0.5, 0, 0.5], ["Co", "2i", 0.1226, 0.2406, 0.8459], ["Co", "2i", 0.3786, 0.7579, 0.3451], ["F", "2i", 0.0221, 0.0492, 0.1456], ["F", "2i", 0.115, 0.8001, 0.0377], ["F", "2i", 0.1334, 0.7702, 0.2507], ["F", "2i", 0.1848, 0.8019, 0.4625], ["F", "2i", 0.2449, 0.4902, 0.3549], ["F", "2i", 0.2525, 0.5092, 0.8542], ["F", "2i", 0.3148, 0.1982, 0.9622], ["F", "2i", 0.3622, 0.2311, 0.7479], ["F", "2i", 0.3838, 0.1988, 0.5373], ["F", "2i", 0.4759, 0.9515, 0.6459]], "relaxed_in": "r²SCAN+U (U = 2.3 eV on Co)", "starting_structure": "a measured one from the Crystallography Open Database"}, "ground_state": {"method": "r²SCAN+U", "program": "dft", "energy_above_hull_meV_per_atom": 0, "magnetic_order": "ferrimagnetic"}, "notes_on_the_results": {"notes": ["The anisotropy is not settled, since the spins' response to spin–orbit coupling comes out unstable. An unstable response may be the method's fault, or the calculated collinear order may be no minimum.", "The remaining notes are on the crystal's structure and ground state.", "The crystal's relaxation began in space group Cmce with 34 atoms in the primitive cell, and didn't keep that symmetry.", "Its opposed Co moments are equal, as in an antiferromagnet, and it counts as ferrimagnetic only because no symmetry relates their sites."]}, "run_times": {"this_calculation": ["r²SCAN single point with force-theorem magnetic anisotropy, stopped by an error, 3 runs (34 atoms, 18 k-points, spin-polarised): 7.5 to 12 min each on 16 vCPUs (AMD EPYC), summing to 30 min."]}}